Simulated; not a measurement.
{"formula": "La3YO6", "space_group": "R-3", "property": "barrier to an ion's migration", "of": {"ion": "O", "charge": -2, "mechanism": "interstitial", "path": "the easiest"}, "method": {"name": "r²SCAN in a supercell, on paths from nudged elastic bands in the learned potential PET-MAD", "program": "The DFT code, with UPET 0.3.1 and ASE 3.30 for the paths", "known_error": "For insulators' own interstitials we have compared only four barriers with measurements, and plain r²SCAN was 0.2 to 0.4 eV too low for F in three fluorites, and 0.06 for Ag in AgBr; the highest of those barriers is about 1.0 eV."}, "notes": ["The barrier is the least energy, above the lowest form of one isolated interstitial, at which the hops that were found join into an endless path. The energy to make the interstitial, its binding to other defects, and zero-point motion are left out.", "The potential's own figures, the hops' lengths and the size corrections come from structures that the learned potential PET-MAD relaxed and DFT didn't. The potential was trained on r²SCAN, and has no notion of charge.", "Each energy has its own size correction, for the strain between the defect and its periodic copies, which the potential finds in a cell of 180 atoms.", "The search follows a limited number of forms and hops, and can miss a lower path.", "Fixed settings of the search for hops, unless a run says otherwise: BFGS relaxes the defect's forms to 0.015 eV/Å or for 150 steps, whichever comes first. Each hop is first relaxed halfway along, in up to 5 of the roomiest ways past the atoms in between. Only hops that may bear on a barrier, and a few more, get a band, by one of those ways. Another way gets one only if its middle lies below that band's top, so a lower way can be missed. A band starts with 5 to 9 images between its ends, and has springs of 1 eV/Å² and the improved tangent. FIRE moves it to 0.3 eV/Å or for 25 steps, and then, with its top image climbing and looser limits for the others, to 0.04 eV/Å or for 80 steps. A band that passes a resting place is split there. A top image that hasn't settled is then moved on its own, by BFGS. A hop is given up if its ends relax to other places, if over 0.12 eV/Å is left on its top image, or if an atom jumps over 2.2 Å between images. In a larger cell BFGS relaxes each form and saddle to 0.01 eV/Å or for 110 steps, with a saddle kept from moving along its unstable mode, or along its band if none is found. It counts as lost there if its fastest atom's distance to one of its 4 nearest neighbours changes by over 0.3 Å. Any band still running 120 minutes into the search is stopped, and so is any relaxation at 180 minutes.", "Fixed settings of the denser bands in PET-MAD: up to 12 hops that still have no saddle, and may decide the easiest path or the barrier that was asked for, get such bands from two starts, and keep the lower. Those have 7 to 35 images between their ends, whatever number the run has set, and springs of 5 eV/Å². FIRE moves them whole for up to 250 steps, and only then do their top images climb, by BFGS. They are given up 220 minutes into the search, and in this potential the search's other two limits on time are 180 minutes longer than usual.", "Fixed settings of DFT's correction of a hop: it takes up to 10 quasi-Newton steps, which start from the potential's force constants and move no atom over 0.2 Å. They end once the next is predicted to change the energy by under 0.02 eV, or 0.06 after the last that is allowed, and that change is added. A saddle whose first forces reach 0.15 eV/Å (rms) is also tested by a step off it, if any step is left.", "The remaining notes are on the crystal's structure and ground state.", "The gap in r²SCAN is typically 20 to 30% too narrow, by our tests."], "caution": "The crystal's structure or ground state is in some doubt; see the notes after the results.", "values": {"barrier_eV": 1.12, "path_crosses_the_crystal": "in all three directions", "hops_calculated_in_DFT": [{"between": "form B and form B", "atoms_move_by_Å": [2.99, 1.97], "saddle_above_the_lowest_form_eV": 1.12}, {"between": "form A and form B", "atoms_move_in_step": false, "atoms_move_by_Å": [2.81, 2.47], "saddle_above_the_lowest_form_eV": 1.12}, {"between": "form A and form B", "length_Å": 3.37, "saddle_above_the_lowest_form_eV": 1.12}, {"between": "form A and form A", "atoms_move_by_Å": [4.07, 2.47], "saddle_above_the_lowest_form_eV": 1.23}, {"between": "form A and form B", "atoms_move_by_Å": [2.59, 1.97], "saddle_above_the_lowest_form_eV": 1.25}, {"between": "form B and form B", "atoms_move_by_Å": [2.99, 2.05], "saddle_above_the_lowest_form_eV": 1.28}], "neighbours_of_the_ion_that_moves_farthest": {"at_the_limiting_saddle": "3 La at 2.22 to 2.43 Å and 5 O at 2.73 to 2.99 Å", "nearest_other_atom_there": "La at 3.20 Å", "nearest_La_there_had_they_not_moved": "2.28 to 2.57 Å", "nearest_La_when_it_is_on_its_lattice_site": "3 at 2.40 to 2.47 Å"}, "size_correction_in_the_barrier_eV": 0.05, "by_the_learned_potential_alone": {"barrier_eV": 1.07, "energies_along_the_limiting_hop_without_size_correction_eV": [0.76, 0.95, 1.03, 0.94, 0.89, 0.95, 1.02, 0.89, 0.77], "limiting_hop_bows_by_Å": 0.7}}, "structure": {"cell": {"a": 10.145, "c": 11.787}, "sites": [["La", "18f", 0.0384, 0.2661, 0.2089], ["Y", "3a", 0, 0, 0], ["Y", "3b", 0, 0, 0.5], ["O", "18f", 0.0274, 0.1845, 0.8776], ["O", "18f", 0.0303, 0.2121, 0.4056]], "relaxed_in": "r²SCAN", "starting_structure": "a calculated one from the Alexandria database"}, "ground_state": {"method": "r²SCAN", "program": "dft", "energy_above_hull_meV_per_atom": 4, "magnetic_order": "none"}, "notes_on_the_results": {"notes": ["The supercell has 60 atoms and repeats every 10.1 Å, with the crystal's lattice held. The interstitial is made by adding O²⁻, against a uniform background charge, so no polaron goes with it.", "As the potential relaxes it, without DFT, the interstitial can rest in several forms. Form A is at (0.00, 0.00, 0.28), with 1 Y at 2.25 Å and 3 La at 2.43 Å. Form B, which is 0.79 eV higher, is at (0.38, 0.23, 0.33), with 1 Y at 2.36 Å, 4 La at 2.42 to 2.83 Å and 4 O at 2.52 to 2.94 Å.", "The search sought no hop to a further resting place, which the potential alone puts 0.87 eV above the lowest form in the cell of 60 atoms. That is below the potential's own top for the 1.12 eV hop, so a path by way of it might be lower.", "In the potential, and before any correction for the cell's size, the limiting hop has a resting place on the way, 0.14 eV below the saddle.", "On the potential's interstitial and saddle, r²SCAN found forces of 0.10 eV/Å (rms). Relaxing them in r²SCAN moved atoms by up to 0.11 Å. That took 1 step for the interstitial and 1 step for the saddle.", "Of 33 candidate hops, the potential has a finished band for 17. The search dropped 4 of the 33 beforehand, for lying over about 5 eV halfway or for sliding to another resting place. With no correction for the cell's size, it has the limiting hop's top at 1.03 eV. The lowest hops that this calculation left to the potential are one from form B to form B, of 2.60 Å along ⟨1 −2 0⟩, with its top at 1.17 eV; one from form A to form B, in which 2 atoms move together, by 4.07 and 2.55 Å, at 1.23 eV; one from form B to form B, in which 2 atoms move together, by 3.50 and 2.55 Å, at 1.29 eV. Those with no finished band include one from form B to form B, in which 2 atoms move, by 3.52 and 3.39 Å, whose roughly relaxed middle lies at 1.36 eV.", "Joining hops into one network in all three directions takes 1.12 eV, by a calculation that rests partly on structures which only the potential relaxed.", "In the supercell the potential has 1.01 eV for the saddle that limits its own easiest path, and on the same structures, with no atom moved, a second potential, PET-OMat, has 0.91 eV.", "The remaining notes are on the crystal's structure and ground state.", "Learned potentials relaxed some other structures of this formula and put them higher, and DFT didn't calculate them, so one may still be lower."]}, "run_times": {"this_property": ["The learned potential PET-MAD, relaxations and nudged elastic bands for an interstitial's hops, then single points of the smaller cell in PET-OMat (61 atoms, at least 17 paths, minima and saddles relaxed again with 181 atoms): 2.3 h on 16 vCPUs (AMD EPYC).", "The learned potential PET-MAD, finite-difference Hessian to precondition DFT's steps, 7 runs (61 atoms): 40 to 80 s each on 4 vCPUs (AMD EPYC), summing to 6.4 min.", "r²SCAN single point, 14 runs (61 atoms, 1 k-point, charged cell): 15 to 23 s each on 4 vCPUs (AMD EPYC), summing to 4.8 min.", "Together these used 38 vCPU-hours."]}}